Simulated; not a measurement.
{"formula": "Si2ON2", "space_group": "Cmc2_1", "property": "the elastic constants, and the bulk, shear and Young's moduli", "method": {"name": "small strains, starting from the crystal as relaxed in revPBE+D3", "program": "our DFT code", "run_in": "revPBE+D3", "as_run": ["Our DFT code strained the relaxed crystal, in revPBE+D3."], "in_general": "The cell is strained slightly along each independent direction, its atoms are relaxed, and the elastic constants are read from the stresses, in the ground state's own method and magnetic order. The moduli are Hill's means for a dense polycrystal at 0 K. They say how a perfect crystal gives at first, and nothing of when it yields or breaks. Our DFT code, VASP or ABINIT gives the forces and stresses, and our own scripts fit the constants to them. Outside our DFT code they also relax the atoms, and they correct VASP's stress for its cutoff."}, "notes": ["Our DFT code strained the relaxed crystal, in revPBE+D3."], "values": {"bulk_modulus_in_GPa": 97, "shear_modulus_in_GPa": 92, "Young's_modulus_in_GPa": 209}, "structure": {"cell": {"a": 8.885, "b": 5.454, "c": 4.843}, "sites": [["Si", "8b", 0.1744, 0.1553, 0], ["O", "4a", 0, 0.2343, 0.0637], ["N", "8b", 0.2105, 0.1267, 0.6511]], "relaxed_in": "revPBE+D3", "starting_structure": "a measured one from the Crystallography Open Database"}, "notes_on_the_results": {"notes": ["Elastic constants in GPa (atoms relaxed under strains of about 1%, x along a and y in the plane of a and b): C₁₁ = 256, C₁₂ = 36.4, C₁₃ = 26.6, C₂₂ = 186, C₂₃ = 8.2, C₃₃ = 301, C₄₄ = 132, C₅₅ = 58.6, C₆₆ = 71.0.", "A polycrystal, by Hill's mean: bulk modulus 96.5 GPa, shear modulus 92.0 GPa, Young's modulus 209 GPa, Poisson's ratio 0.14."]}, "run_times": {"this_calculation": ["Our DFT code, revPBE+D3 relaxation in a fixed cell for the elastic constants, 7 runs (10 atoms, 160 k-points): from 8 s (1 step) to 22 s (5 steps) on 4 vCPUs (AMD EPYC), summing to 1.9 min."]}}